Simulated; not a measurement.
{"formula": "Ni8SiP2", "space_group": "Immm", "property": "plasma frequency and Fermi velocity", "method": {"name": "r²SCAN", "program": "The DFT code and BoltzTraP2 26.3.1", "known_error": "In our tests on 28 metals, its plasma frequencies missed the measured ones by 13% in the median and were mostly too high, most of all in the magnets Fe and FeSn, at 1.7 and 2.6 times the measured."}, "notes": ["BoltzTraP2 interpolated the bands from 2044 irreducible k-points. The sums over the Fermi surface are at 300 K, without spin–orbit coupling. The plasma frequency is Drude's, unscreened. All electrons are taken to have one mean free path λ, which isn't calculated. Correlations that make electrons heavier are left out."], "values": {"plasma_frequency_eV": 3.26, "rms_fermi_velocity_1e5_m_per_s": 2.84, "resistivity_times_mean_free_path_1e-16_ohm_m2": 14.6, "lowest_plasma_frequency_eV": 2.62, "highest_plasma_frequency_eV": 3.99, "resistivity_times_mean_free_path_along_best_axis_1e-16_ohm_m2": 10.3, "resistivity_times_mean_free_path_along_worst_axis_1e-16_ohm_m2": 20.9}, "structure": {"cell": {"a": 3.525, "b": 6.28, "c": 10.625}, "sites": [["Ni", "4g", 0, 0.3044, 0], ["Ni", "4i", 0, 0, 0.1399], ["Ni", "8l", 0, 0.222, 0.3333], ["Si", "2b", 0, 0.5, 0.5], ["P", "4j", 0.5, 0, 0.3205]], "relaxed_in": "r²SCAN", "starting_structure": "a calculated one from the Alexandria database"}, "ground_state": {"method": "r²SCAN", "program": "dft", "energy_above_hull_meV_per_atom": 57, "magnetic_order": "none"}, "notes_on_the_results": {"notes": ["The plasma frequency is 3.99 eV along b, 3.02 along c and 2.62 along a, with a root mean square of 3.26. On their own k-mesh, these sums have 0.54 states per eV and atom at the Fermi level.", "The resistivity times λ is 10.3 × 10⁻¹⁶ Ω m² along b, 16.4 along c and 20.9 along a, with a harmonic mean of 14.6."]}, "run_times": {"this_property": ["r²SCAN single point with band energies, 9 runs (11 atoms, 432 k-points): from 9 s (bands at 134 k-points) to 30 s (bands at 320 k-points) on 16 vCPUs, summing to 2.8 min.", "BoltzTraP2, band interpolation and Boltzmann transport, 4 runs (11 atoms, 8 bands): from 3 s (134 irreducible k-points) to 20 s (2,044 irreducible k-points) on 4 vCPUs (Intel Xeon), summing to 32 s.", "Together these used 47 vCPU-minutes."]}}